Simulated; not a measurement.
{"formula": "CrFe3Pd6", "space_group": "P2_1/m", "property": "Bader charges", "method": {"name": "r²SCAN, with Bader's analysis of the density", "program": "our DFT code", "known_error": "In our tests on over 100 crystals, our DFT code's and VASP's mean charges of an element differed by 0.01 e in the median, and by about 0.3 e at most, in perchlorates, where our DFT code's match a calculation with all the electrons."}, "notes": ["Sites are numbered by element in the order of the structure's list, and are given only where an element's atoms differ by 0.05 e or more.", "A Bader charge is not an oxidation state: in a salt it's usually smaller, and in an alloy it also counts how the atoms share the space.", "Our own script averages the atoms' charges, and gives any maximum of the density on a bond between two like atoms of a non-metal or metalloid to those atoms.", "Electrons between the atoms, as in an electride, count as an atom's unless the density has a maximum there.", "The remaining notes are on the crystal's structure and ground state.", "r²SCAN puts the magnetic metals Cr, Fe and Co too low in energy beside many of their compounds, so one that has been made can seem unstable, most of all where that element is among its competing phases.", "r²SCAN can give a metal moments that are too large, or that the real one lacks, and can choose the wrong order."], "caution": "The crystal's structure or ground state is in some doubt; see the notes after the results.", "structure": {"cell": {"a": 7.197, "b": 4.451, "c": 9.507, "beta": 110.41}, "sites": [["Cr", "2e", 0.1105, 0.25, 0.0759], ["Fe", "2e", 0.3201, 0.25, 0.8718], ["Fe", "2e", 0.7064, 0.25, 0.4663], ["Fe", "2e", 0.9006, 0.25, 0.2817], ["Pd", "2e", 0.1045, 0.25, 0.5723], ["Pd", "2e", 0.297, 0.25, 0.37], ["Pd", "2e", 0.5091, 0.25, 0.6703], ["Pd", "2e", 0.5103, 0.25, 0.1697], ["Pd", "2e", 0.7153, 0.25, 0.9807], ["Pd", "2e", 0.925, 0.25, 0.7767]], "relaxed_in": "r²SCAN", "starting_structure": "a calculated one from the Alexandria database"}, "values": {"mean_charges_e": {"Cr": 0.85, "Fe": 0.69, "Pd": -0.48}, "charges_of_unlike_sites_e": {"Fe1": 0.7, "Fe2": 0.74, "Fe3": 0.62, "Pd1": -0.51, "Pd2": -0.41, "Pd3": -0.28, "Pd4": -0.5, "Pd5": -0.61, "Pd6": -0.6}, "mean_basin_volumes_Å3": {"Cr": 11.0, "Fe": 11.0, "Pd": 16.4}}, "ground_state": {"method": "r²SCAN", "program": "our DFT code", "energy_above_hull_meV_per_atom": 54, "magnetic_order": "ferrimagnetic", "kind_of_order_is_decided_in_this_method": false}, "notes_on_the_results": {"notes": ["The remaining notes are on the crystal's structure and ground state.", "The magnetic order is undecided, since the lowest states are too close to rank with confidence.", "A non-collinear magnetic order, of which none was calculated, is likely to be lower.", "In its magnetic order, a distortion shifts atoms by up to 0.04 Å, which is averaged out in the structure that is given."]}, "run_times": {"this_property": ["Our DFT code, r²SCAN single point with Bader charges (20 atoms, 336 k-points, spin-polarised): 8.7 min on 16 vCPUs (Intel Xeon)."]}}